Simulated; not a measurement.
{"formula": "K2CaZr(C2O4)4·8H2O", "space_group": "I-4", "property": "dielectric response", "method": {"name": "r²SCAN perturbation theory for the field, and r²SCAN+rVV10 finite displacements for the vibrations, at 0 K", "program": "dft", "known_error": "In our tests against measurements, in r²SCAN, electronic permittivities under 5, in transition metals' compounds, were typically 10% off (4 crystals), and static ones under 20 were 4% off (85, mostly measured at room temperature), but no tested crystal was molecular or hydrogen-bonded."}, "notes": ["Harmonic stretches of bonds to H lie several per cent above the real ones.", "Any group that turns in the real crystal, and would add to the static permittivity, is held here in one orientation.", "The indices and the reflectance, at normal incidence, hold well below the gap and above the vibrations, and the polarisability is by Clausius and Mossotti's relation. A single permittivity is a mean over directions, and the single index and the reflectance follow from the mean electronic permittivity. The principal indices are listed lowest first, and the birefringence is their spread.", "Tensors have x along a and y in the plane of a and b, and a Born tensor is that of the atom at its site's listed position, with a row for each direction of the field. An element's sites are numbered in the structure's order.", "The listed frequencies are harmonic, at Γ and transverse, with each degenerate set given once. Stability away from Γ wasn't calculated.", "The static permittivity is for a cell that keeps its shape, so it leaves out any part from a piezoelectric strain.", "The remaining notes are on the crystal's structure and ground state.", "The gap in r²SCAN+rVV10 is typically 20 to 30% too narrow, by our tests."], "caution": "Some of these results are doubtful; see the notes after them.", "values": {"static_permittivity": 5.14, "electronic_permittivity": 2.4, "ionic_permittivity": 2.74, "refractive_index": 1.55, "principal_refractive_indices": [1.549, 1.551, 1.551], "birefringence": 0.001, "reflectance_below_the_gap": 0.047, "electronic_polarisability_Å3_per_formula_unit": 42.0, "static_permittivity_tensor": [[5.32, 0, 0], [0, 5.32, 0], [0, 0, 4.79]], "electronic_permittivity_tensor": [[2.4, 0, 0], [0, 2.4, 0], [0, 0, 2.4]], "born_charges_e": [{"site": "K1", "mean": 1.26, "tensor": [[1.26, 0.02, 0], [-0.02, 1.26, 0], [0, 0, 1.27]]}, {"site": "K2", "mean": 1.19, "tensor": [[1.11, 0, 0], [0, 1.11, 0], [0, 0, 1.37]]}, {"site": "Ca", "mean": 2.63, "tensor": [[2.99, 0.05, 0], [-0.05, 2.99, 0], [0, 0, 1.91]]}, {"site": "Zr", "mean": 4.81, "tensor": [[5.4, 0.08, 0], [-0.08, 5.4, 0], [0, 0, 3.62]]}, {"site": "H1", "mean": 0.52, "tensor": [[0.53, -0.02, -0.23], [-0.06, 0.3, 0.01], [-0.29, -0.13, 0.75]]}, {"site": "H2", "mean": 0.49, "tensor": [[0.48, 0.02, 0.2], [0.05, 0.32, 0.15], [0.22, 0.16, 0.65]]}, {"site": "H3", "mean": 0.53, "tensor": [[0.34, -0.1, 0.16], [-0.12, 0.48, -0.25], [0.16, -0.24, 0.79]]}, {"site": "H4", "mean": 0.54, "tensor": [[0.35, -0.19, -0.15], [-0.16, 0.51, 0.25], [-0.16, 0.23, 0.76]]}, {"site": "C1", "mean": 1.52, "tensor": [[0.43, -0.02, -0.08], [0.06, 2.75, 0.63], [-0.01, 1.06, 1.39]]}, {"site": "C2", "mean": 1.54, "tensor": [[0.42, 0.13, 0.04], [0.15, 2.95, -0.78], [-0.01, -0.63, 1.26]]}, {"site": "O1", "mean": -1.37, "tensor": [[-0.67, 0.01, 0.19], [0.01, -1.87, -0.82], [0.17, -0.63, -1.57]]}, {"site": "O2", "mean": -1.56, "tensor": [[-0.66, -0.1, -0.15], [-0.1, -2.69, 0.64], [-0.12, 0.44, -1.32]]}, {"site": "O3", "mean": -1.39, "tensor": [[-0.56, 0, 0.06], [-0.04, -2.43, -0.36], [0.01, -0.81, -1.18]]}, {"site": "O4", "mean": -1.28, "tensor": [[-0.59, -0.09, -0.05], [-0.11, -2.33, -0.09], [0, 0.29, -0.91]]}, {"site": "O5", "mean": -1.02, "tensor": [[-0.93, 0.13, 0.04], [0.16, -0.78, -0.18], [0.1, -0.02, -1.37]]}, {"site": "O6", "mean": -1.01, "tensor": [[-0.92, 0.01, -0.06], [0.03, -0.79, 0.1], [-0.07, 0.03, -1.31]]}], "infrared_active_frequencies_cm-1": [60, 61, 73, 85, 98, 103, 112, 118, 124, 129, 134, 143, 145, 150, 156, 159, 171, 180, 184, 199, 201, 216, 225, 233, 244, 249, 261, 263, 283, 289, 315, 338, 405, 408, 462, 470, 526, 530, 534, 548, 548, 582, 595, 608, 622, 629, 633, 651, 727, 794, 817, 821, 821, 832, 853, 854, 923, 926, 1317, 1328, 1450, 1452, 1628, 1630, 1659, 1660, 1676, 1684, 1694, 1703, 3379, 3445, 3469, 3506, 3613, 3618, 3638, 3643], "permittivity_that_each_adds": [0.01, 0.0, 0.01, 0.08, 0.13, 0.46, 0.0, 0.02, 0.01, 0.0, 0.0, 0.11, 0.07, 0.05, 0.02, 0.05, 0.01, 0.03, 0.02, 0.07, 0.02, 0.06, 0.0, 0.0, 0.0, 0.16, 0.03, 0.02, 0.0, 0.17, 0.41, 0.02, 0.04, 0.0, 0.06, 0.0, 0.0, 0.04, 0.0, 0.01, 0.0, 0.14, 0.0, 0.0, 0.0, 0.1, 0.01, 0.0, 0.06, 0.02, 0.0, 0.01, 0.0, 0.0, 0.0, 0.0, 0.0, 0.0, 0.0, 0.02, 0.0, 0.03, 0.02, 0.01, 0.0, 0.0, 0.01, 0.0, 0.06, 0.0, 0.01, 0.01, 0.0, 0.0, 0.0, 0.0, 0.0, 0.01], "other_optical_frequencies_cm-1": [47, 74, 87, 109, 139, 156, 160, 177, 201, 227, 271, 283, 305, 426, 451, 522, 549, 562, 589, 618, 630, 776, 800, 842, 855, 937, 1316, 1469, 1626, 1665, 1692, 1767, 3380, 3504, 3612, 3641], "highest_polar_longitudinal_frequency_cm-1": 3665}, "structure": {"cell": {"a": 11.294, "c": 8.66}, "sites": [["K", "2a", 0, 0, 0], ["K", "2c", 0, 0.5, 0.25], ["Ca", "2b", 0, 0, 0.5], ["Zr", "2d", 0, 0.5, 0.75], ["H", "8g", 0.0911, 0.2459, 0.2624], ["H", "8g", 0.0917, 0.7413, 0.9906], ["H", "8g", 0.1684, 0.7499, 0.1394], ["H", "8g", 0.1678, 0.2509, 0.1123], ["C", "8g", 0.0015, 0.2782, 0.5465], ["C", "8g", 0.0072, 0.7685, 0.7122], ["O", "8g", 0.0035, 0.2062, 0.4386], ["O", "8g", 0.005, 0.687, 0.8154], ["O", "8g", 0.0066, 0.3899, 0.5367], ["O", "8g", 0.016, 0.8755, 0.7341], ["O", "8g", 0.1469, 0.2951, 0.2057], ["O", "8g", 0.1478, 0.792, 0.044]], "relaxed_in": "r²SCAN+rVV10", "starting_structure": "a measured one from the Crystallography Open Database"}, "ground_state": {"method": "r²SCAN+rVV10", "program": "dft", "energy_above_hull_meV_per_atom": 35, "magnetic_order": "none"}, "notes_on_the_results": {"notes": ["Of the 2.74 that the ions add to the mean permittivity, 0.46 comes from the vibration at 103 cm⁻¹ (kinetic energy 49% O, 38% K and 11% C) and 0.41 from that at 315 cm⁻¹ (56% Zr and 35% O). The lowest vibration that adds 0.1 or more is at 98 cm⁻¹ (71% O and 18% K), and adds 0.13. The polar vibrations' mean frequency, weighted by what each adds and taken over inverse squares, is 171 cm⁻¹. That leaves out those under 98 cm⁻¹, which together add only 0.10.", "The lowest optical vibration's kinetic energy is 75% O and 23% C, and the highest one's 94% H.", "The stiffness against its softest strain is too small, or too uncertain, to tell whether the structure is mechanically stable."]}, "run_times": {"this_property": ["r²SCAN+rVV10 finite-difference Γ-point phonons with their ground state (52 atoms, 3×3×3 k-mesh): 27 min on 16 vCPUs (Intel Xeon).", "r²SCAN DFPT permittivity and Born charges with their ground state (52 atoms, 3×3×3 k-mesh, further k-points of its own for the field's response): 12 s on 16 vCPUs (AMD EPYC).", "Together these used 7.2 vCPU-hours."]}}